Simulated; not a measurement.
{"formula": "GaN", "space_group": "Fm-3m", "property": "Bader charges", "method": {"name": "r²SCAN, with Bader's analysis of the density", "program": "our DFT code", "known_error": "In our tests on over 100 crystals, our DFT code's and VASP's mean charges of an element differed by 0.01 e in the median, and by about 0.3 e at most, in perchlorates, where our DFT code's match a calculation with all the electrons."}, "notes": ["A Bader charge is not an oxidation state: in a salt it's usually smaller, and in an alloy it also counts how the atoms share the space.", "Our own script averages the atoms' charges, and gives any maximum of the density on a bond between two like atoms of a non-metal or metalloid to those atoms.", "The remaining notes are on the crystal's structure and ground state.", "A real form can lie above another if it is made at high pressure or temperature. DFT can also misrank two forms, as r²SCAN puts rutile above anatase, and hcp Co above bcc.", "The gap in r²SCAN is typically 20 to 30% too narrow, by our tests."], "values": {"mean_charges_e": {"Ga": 1.76, "N": -1.76}, "mean_basin_volumes_Å3": {"Ga": 7.4, "N": 11.3}}, "structure": {"cell": {"a": 4.217}, "sites": [["Ga", "4a", 0, 0, 0], ["N", "4b", 0.5, 0.5, 0.5]], "relaxed_in": "r²SCAN", "starting_structure": "a calculated one from the Materials Project"}, "ground_state": {"method": "r²SCAN", "program": "our DFT code", "energy_above_hull_meV_per_atom": 475, "magnetic_order": "none"}, "notes_on_the_results": {"notes": ["The remaining notes are on the crystal's structure and ground state.", "The crystal lies 475 meV per atom above another structure of this formula, one from the Materials Project in space group P6_3mc."]}, "run_times": {"this_property": ["Our DFT code, r²SCAN single point with Bader charges (2 atoms, 2,000 k-points): 3 s on 4 vCPUs (AMD EPYC)."]}}